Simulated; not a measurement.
{"material": "amorphous SiO₂/largely crystalline HfO₂ with an oxide layer of 75% W and 25% Nb", "family": "dipole layers between amorphous silica and largely crystalline hafnia", "design": {"dopant": "W", "codopant": "Nb", "share": 25}, "added_cations_1e14_per_cm2": {"Nb": 1.81, "W": 5.44}, "method": "Learned potentials made this structure. NEP89 quenched the two films, and PET-MAD relaxed them, and then, with every mass set to 25 u, melted the middle of the stack at 5000 K, held it at 3200 K for 4.5 ps, cooled it to 1400 K in 9 ps and then to 100 K, and relaxed it. r²SCAN at 500 eV (PAW, Γ point, dipole correction) then relaxed it for up to 12 steps, towards 0.12 eV/Å. Atoms tagged 0 stayed where the potentials put them, and those tagged 2 moved as one body. The undoped stacks' and crystalline oxides' values were calculated beforehand in the DFT code, with the same PAW files. A threshold shift is the vacuum step of a blank, which is the same stack with a layer of HfO₂, less this stack's.", "check_against_measurements": "This method missed its check: for six elements, differences between mean shifts were 0.32 V off, where 0.25 was allowed and predicting no change gives 0.44. That supports a large change's direction, and not its size. The other quantities are unchecked. No measured shift was compared for Nb. No measured shift was compared for W.", "limits": "There is no silicon channel, gate metal or fixed charge, and the layer was put at the interface by hand. The potentials have no explicit long-range electrostatics. PET-MAD's energies favour large dipoles more than r²SCAN's do, so it probably exaggerates differences between layers. The slab's free faces can set its gap. The melt's height is fixed by an assumed volume for each oxide, which the added thickness mostly repeats.", "note": "This is one small glass. Its step scatters from glass to glass by 0.6 to 1.2 V, depending on the layer, so only the mean of many is a prediction. A state's shares are as the DFT code divides it among the atoms, and another division would give other shares.", "zero_of_the_shifts": "The blank only adds HfO₂ to HfO₂, which should shift nothing, yet its vacuum step lies 0.26 ± 0.05 V from that of the stack with no layer, for an unknown cause. So the zero of these shifts is unsure by about that much, and those from the blank were mostly more negative than the measured ones. This layer's mean shift is negative from the blank and positive from the stack with no layer, so the calculation doesn't show which way it moves a threshold.", "threshold_shift_of_all_cells_V": {"mean": -0.154, "standard_error": 0.077, "cells": 127, "mean_from_the_stack_with_no_layer": 0.11}, "r2SCAN": {"vacuum_step_hafnia_less_silica_eV": -0.261, "slab_gap_eV": 2.949, "highest_filled_state_shares": {"Si": 0.0, "O": 0.95, "Hf": 0.05, "W": 0.0, "Nb": 0.0}, "lowest_empty_state_shares": {"Si": 0.0, "O": 0.38, "Hf": 0.03, "W": 0.48, "Nb": 0.11}, "threshold_shift_V": -1.517, "largest_force_left_eV_per_angstrom": 0.081, "dopants": {"Nb": {"effective_coordination_number": 4.03, "oxygen_bond_angstrom": 1.887, "share_of_its_oxygens_on_Si": 0.25, "share_of_its_oxygens_on_Hf": 0.25}, "W": {"effective_coordination_number": 4.39, "oxygen_bond_angstrom": 1.826, "share_of_its_oxygens_on_Si": 0.11, "share_of_its_oxygens_on_Hf": 0.52}}, "Si_O_Si_bridges": 45, "oxygens_on_one_Si": 6, "O_O_bonds": 0}, "structure_from_the_learned_potentials": {"cell_angstrom": [10.5, 10.5, 31.0], "elements": "Si O O Si O O O O O O O O O O Si O O O O Si O Si O Si O O O Si O O Si O Si Si O O O O O Si O O Si Si Si Si Si O O O O O O Si Si O O O Si Si Si Si O O O O O O Si Si O O O O O Hf O O Hf Hf O O O Hf Hf O Hf O Hf O O Hf O O O O O O O O O O Hf Hf O Hf O Hf Hf Hf O O Hf O O O O O O O O Hf O O O O O O Hf O O Hf O Hf Hf O Hf O Hf Hf Hf O O O O O O O O W O O O Nb O O O O O O O O W O O W Nb O O O O O W W W", "tags": "0110000011001011011111110101001001100110111010111110011011000011000001101222211212122212221112222212212111211111211122111211212112221111222121221111111111111111111111111111111", "positions_angstrom": [[5.218, 5.362, 8.234], [1.542, 6.404, 11.909], [7.969, 4.635, 9.725], [4.324, 3.213, 6.345], [1.137, 1.319, 6.161], [6.629, 0.207, 6.363], [0.399, 10.289, 8.315], [4.559, 6.758, 7.675], [2.209, 4.305, 10.292], [1.454, 9.31, 13.267], [2.836, 3.386, 5.703], [2.194, 7.564, 6.891], [0.78, 8.444, 10.376], [7.838, 1.337, 8.481], [1.302, 3.157, 9.561], [10.084, 6.152, 10.268], [4.456, 1.588, 6.474], [8.855, 8.94, 9.799], [4.564, 5.56, 14.539], [7.374, 2.942, 11.819], [5.481, 5.437, 9.824], [4.751, 9.339, 9.604], [4.493, 9.682, 11.143], [5.697, 1.665, 14.042], [0.028, 6.51, 5.742], [9.684, 7.627, 12.496], [10.154, 7.907, 7.896], [0.244, 7.202, 11.331], [5.563, 3.87, 5.469], [4.366, 4.037, 7.768], [0.062, 2.497, 11.912], [4.326, 9.26, 6.522], [7.028, 4.199, 6.171], [9.473, 4.997, 9.35], [9.16, 8.145, 15.462], [3.38, 8.829, 8.887], [7.637, 2.713, 6.379], [6.038, 8.39, 9.449], [0.455, 1.565, 13.176], [1.472, 2.885, 6.44], [3.12, 4.461, 12.765], [7.484, 6.949, 10.795], [6.916, 5.472, 10.616], [0.607, 7.782, 6.573], [1.872, 4.818, 11.826], [0.201, 0.11, 6.694], [7.372, 8.608, 10.478], [4.622, 2.847, 14.159], [8.95, 2.565, 11.643], [6.897, 4.503, 11.947], [2.286, 0.626, 15.12], [1.792, 2.91, 8.031], [9.182, 0.542, 6.382], [3.672, 4.15, 14.256], [6.779, 1.101, 9.624], [9.522, 5.233, 7.792], [7.014, 10.355, 10.486], [1.04, 1.961, 10.674], [10.381, 8.952, 9.128], [7.81, 1.194, 6.879], [5.103, 0.162, 6.915], [3.623, 8.076, 7.462], [10.275, 3.629, 9.482], [6.484, 2.392, 10.497], [5.194, 0.178, 8.523], [0.514, 9.245, 5.858], [6.644, 5.122, 7.466], [0.252, 3.848, 5.966], [9.777, 5.136, 6.205], [5.371, 9.446, 12.531], [0.542, 4.002, 12.295], [8.309, 4.967, 5.483], [0.19, 0.026, 18.409], [5.469, 8.424, 23.706], [5.47, 5.705, 23.522], [1.972, 6.96, 25.104], [1.971, 5.706, 23.522], [1.159, 1.86, 20.567], [6.794, 3.269, 19.935], [5.467, 1.704, 25.095], [4.295, 7.209, 18.931], [3.717, 0.411, 25.46], [10.368, 7.124, 21.584], [7.218, 9.542, 23.992], [0.219, 4.297, 24.01], [1.966, 3.179, 23.713], [1.537, 4.102, 17.099], [7.216, 2.852, 25.529], [8.966, 1.704, 25.098], [8.969, 3.183, 23.717], [8.609, 2.488, 19.922], [9.458, 9.125, 17.493], [7.264, 9.708, 21.869], [7.218, 8.106, 25.526], [1.962, 0.456, 23.509], [8.973, 5.711, 23.528], [8.966, 0.457, 23.509], [1.971, 8.426, 23.706], [0.167, 9.713, 21.824], [0.216, 2.851, 25.531], [5.467, 0.454, 23.508], [8.848, 8.919, 19.392], [3.719, 4.294, 24.002], [1.991, 3.818, 20.639], [0.304, 4.392, 21.838], [5.555, 0.104, 21.341], [3.72, 8.108, 25.525], [9.137, 5.475, 21.45], [1.938, 0.212, 17.138], [10.247, 2.024, 18.893], [7.917, 6.854, 17.171], [6.659, 9.076, 14.616], [5.47, 6.958, 25.105], [4.384, 10.162, 17.246], [7.253, 4.46, 21.753], [3.673, 10.151, 21.918], [7.216, 0.41, 25.465], [3.722, 5.663, 25.477], [5.189, 4.989, 17.182], [5.157, 9.536, 19.694], [0.533, 3.873, 18.948], [3.72, 9.543, 23.988], [7.932, 4.311, 17.955], [3.482, 4.22, 21.886], [7.22, 5.663, 25.482], [2.459, 8.693, 17.537], [8.97, 8.429, 23.714], [3.204, 3.748, 18.818], [8.928, 8.641, 21.248], [5.469, 3.178, 23.71], [0.227, 5.664, 25.485], [1.966, 1.704, 25.097], [7.206, 3.618, 15.355], [1.842, 0.063, 21.146], [2.056, 6.88, 21.625], [7.132, 6.662, 14.115], [0.221, 9.545, 23.99], [0.214, 0.41, 25.465], [8.972, 6.961, 25.11], [5.711, 6.149, 21.5], [7.218, 4.297, 24.007], [2.279, 8.563, 20.347], [3.717, 2.852, 25.526], [0.224, 8.107, 25.524], [5.252, 7.843, 16.196], [6.191, 2.398, 18.097], [2.624, 5.808, 17.354], [4.666, 8.129, 13.276], [2.745, 0.196, 19.207], [9.283, 5.979, 17.742], [5.088, 0.317, 13.331], [6.205, 1.148, 15.522], [10.248, 4.917, 16.564], [5.981, 9.865, 16.313], [5.479, 5.003, 19.862], [5.749, 1.936, 20.838], [8.991, 1.933, 17.111], [1.345, 2.101, 17.323], [7.482, 9.809, 17.284], [7.533, 7.05, 21.444], [0.314, 9.97, 16.0], [10.441, 7.374, 17.807], [3.538, 8.931, 18.96], [9.078, 5.768, 19.53], [4.029, 7.126, 21.774], [5.51, 7.116, 14.585], [8.522, 8.464, 13.852], [2.539, 3.943, 15.347], [2.139, 5.771, 20.095], [9.366, 10.109, 13.786], [6.918, 2.1, 13.096], [6.89, 8.847, 12.157], [0.793, 0.05, 14.215], [4.051, 5.368, 18.394], [7.48, 2.923, 16.911]]}, "structure_after_r2SCAN": {"cell_angstrom": [10.5, 10.5, 31.0], "elements": "Si O O Si O O O O O O O O O O Si O O O O Si O Si O Si O O O Si O O Si O Si Si O O O O O Si O O Si Si Si Si Si O O O O O O Si Si O O O Si Si Si Si O O O O O O Si Si O O O O O Hf O O Hf Hf O O O Hf Hf O Hf O Hf O O Hf O O O O O O O O O O Hf Hf O Hf O Hf Hf Hf O O Hf O O O O O O O O Hf O O O O O O Hf O O Hf O Hf Hf O Hf O Hf Hf Hf O O O O O O O O W O O O Nb O O O O O O O O W O O W Nb O O O O O W W W", "tags": "0110000011001011011111110101001001100110111010111110011011000011000001101222211212122212221112222212212111211111211122111211212112221111222121221111111111111111111111111111111", "positions_angstrom": [[5.218, 5.362, 8.234], [1.604, 6.359, 11.863], [7.975, 4.604, 9.714], [4.324, 3.213, 6.345], [1.137, 1.319, 6.161], [6.629, 0.207, 6.363], [0.399, 10.289, 8.315], [4.559, 6.758, 7.675], [2.224, 4.259, 10.275], [1.486, 9.258, 13.209], [2.836, 3.386, 5.703], [2.194, 7.564, 6.891], [0.8, 8.414, 10.346], [7.838, 1.337, 8.481], [1.297, 3.125, 9.561], [10.118, 6.112, 10.247], [4.456, 1.588, 6.474], [8.864, 8.927, 9.794], [4.633, 5.456, 14.499], [7.387, 2.908, 11.822], [5.483, 5.414, 9.823], [4.763, 9.324, 9.596], [4.518, 9.624, 11.143], [5.741, 1.575, 14.034], [0.028, 6.51, 5.742], [9.744, 7.557, 12.463], [10.154, 7.907, 7.896], [0.298, 7.157, 11.301], [5.563, 3.87, 5.469], [4.366, 4.037, 7.768], [0.079, 2.464, 11.927], [4.326, 9.26, 6.522], [7.028, 4.199, 6.171], [9.48, 4.965, 9.345], [9.227, 8.035, 15.412], [3.38, 8.829, 8.887], [7.637, 2.713, 6.379], [6.05, 8.379, 9.413], [0.459, 1.522, 13.183], [1.472, 2.885, 6.44], [3.171, 4.382, 12.727], [7.492, 6.919, 10.757], [6.926, 5.439, 10.61], [0.607, 7.782, 6.573], [1.915, 4.77, 11.814], [0.201, 0.11, 6.694], [7.38, 8.582, 10.454], [4.66, 2.751, 14.142], [8.97, 2.551, 11.642], [6.911, 4.469, 11.939], [2.342, 0.537, 15.078], [1.792, 2.91, 8.031], [9.182, 0.542, 6.382], [3.723, 4.063, 14.22], [6.798, 1.087, 9.634], [9.522, 5.233, 7.792], [7.031, 10.33, 10.472], [1.038, 1.932, 10.67], [10.381, 8.952, 9.128], [7.81, 1.194, 6.879], [5.103, 0.162, 6.915], [3.623, 8.076, 7.462], [10.273, 3.592, 9.455], [6.485, 2.374, 10.498], [5.194, 0.178, 8.523], [0.514, 9.245, 5.858], [6.644, 5.122, 7.466], [0.252, 3.848, 5.966], [9.777, 5.136, 6.205], [5.399, 9.366, 12.525], [0.579, 3.967, 12.291], [8.309, 4.967, 5.483], [0.278, -0.098, 18.367], [5.606, 8.263, 23.638], [5.608, 5.544, 23.454], [2.11, 6.798, 25.035], [2.109, 5.545, 23.454], [1.27, 1.717, 20.505], [6.88, 3.135, 19.893], [5.604, 1.543, 25.027], [4.345, 7.083, 18.852], [3.855, 0.25, 25.392], [10.485, 6.953, 21.52], [7.356, 9.381, 23.924], [0.357, 4.136, 23.941], [2.104, 3.018, 23.645], [1.593, 3.994, 17.057], [7.353, 2.69, 25.461], [9.103, 1.543, 25.029], [9.106, 3.021, 23.648], [8.702, 2.366, 19.889], [9.555, 8.992, 17.476], [7.39, 9.554, 21.799], [7.356, 7.945, 25.457], [2.1, 0.294, 23.44], [9.11, 5.549, 23.46], [9.103, 0.296, 23.44], [2.108, 8.265, 23.637], [0.31, 9.545, 21.755], [0.354, 2.69, 25.463], [5.605, 0.292, 23.439], [8.955, 8.767, 19.352], [3.856, 4.133, 23.934], [2.121, 3.666, 20.625], [0.428, 4.225, 21.777], [5.685, -0.054, 21.278], [3.858, 7.946, 25.456], [9.272, 5.306, 21.383], [1.991, 0.102, 17.1], [10.357, 1.912, 18.889], [7.957, 6.673, 17.082], [6.713, 8.964, 14.57], [5.607, 6.797, 25.036], [4.482, 10.011, 17.211], [7.368, 4.31, 21.678], [3.807, 9.994, 21.845], [7.353, 0.248, 25.396], [3.86, 5.502, 25.408], [5.226, 4.847, 17.124], [5.278, 9.406, 19.608], [0.594, 3.776, 18.908], [3.857, 9.381, 23.92], [8.001, 4.162, 17.923], [3.64, 4.0, 21.822], [7.357, 5.502, 25.414], [2.531, 8.587, 17.467], [9.107, 8.268, 23.646], [3.295, 3.589, 18.781], [9.054, 8.484, 21.213], [5.607, 3.017, 23.642], [0.364, 5.502, 25.417], [2.103, 1.543, 25.028], [7.295, 3.429, 15.314], [1.973, -0.082, 21.1], [2.175, 6.797, 21.569], [7.192, 6.551, 14.042], [0.358, 9.383, 23.922], [0.352, 0.248, 25.397], [9.109, 6.8, 25.042], [5.845, 6.01, 21.453], [7.356, 4.135, 23.939], [2.402, 8.443, 20.281], [3.854, 2.691, 25.457], [0.361, 7.946, 25.456], [5.373, 7.709, 16.178], [6.288, 2.23, 18.058], [2.669, 5.68, 17.358], [4.714, 8.03, 13.25], [2.845, 0.072, 19.148], [9.327, 5.825, 17.679], [5.118, 0.23, 13.327], [6.255, 1.02, 15.493], [10.296, 4.756, 16.501], [6.08, 9.734, 16.287], [5.573, 4.879, 19.801], [5.87, 1.783, 20.793], [9.101, 1.792, 17.067], [1.431, 1.99, 17.3], [7.585, 9.679, 17.243], [7.664, 6.899, 21.428], [0.362, 9.876, 15.945], [10.492, 7.22, 17.726], [3.658, 8.818, 18.867], [9.109, 5.676, 19.475], [4.158, 6.975, 21.726], [5.585, 7.012, 14.545], [8.581, 8.382, 13.818], [2.582, 3.864, 15.298], [2.291, 5.615, 20.096], [9.4, 10.03, 13.747], [6.939, 2.016, 13.062], [6.917, 8.8, 12.12], [0.836, -0.018, 14.188], [4.119, 5.217, 18.367], [7.58, 2.761, 16.881]]}, "run_times": ["melt and quench of 2 cells with the learned potential PET-MAD, 64 runs (175 atoms): 2,221 to 6,387 s each on 4 vCPUs (AMD EPYC, Intel Xeon).", "r²SCAN relaxation, 128 runs (175 atoms): 112 to 1,471 s each on 16 vCPUs (AMD EPYC, Intel Xeon).", "HSE06 single point, 4 runs (175 atoms): 628 to 1,194 s each on 16 vCPUs (AMD EPYC, Intel Xeon)."]}